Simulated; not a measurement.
{"material": "amorphous SiO₂/largely crystalline HfO₂ with an oxide layer of 75% Ge and 25% Ti", "family": "dipole layers between amorphous silica and largely crystalline hafnia", "design": {"dopant": "Ge", "codopant": "Ti", "share": 25}, "added_cations_1e14_per_cm2": {"Ge": 5.44, "Ti": 1.81}, "method": "Learned potentials made this structure. NEP89 quenched the two films, and PET-MAD relaxed them, and then, with every mass set to 25 u, melted the middle of the stack at 5000 K, held it at 3200 K for 4.5 ps, cooled it to 1400 K in 9 ps and then to 100 K, and relaxed it. r²SCAN at 500 eV (PAW, Γ point, dipole correction) then relaxed it for up to 12 steps, towards 0.12 eV/Å. Atoms tagged 0 stayed where the potentials put them, and those tagged 2 moved as one body. The undoped stacks' and crystalline oxides' values were calculated beforehand in the DFT code, with the same PAW files. A threshold shift is the vacuum step of a blank, which is the same stack with a layer of HfO₂, less this stack's.", "check_against_measurements": "This method missed its check: for six elements, differences between mean shifts were 0.32 V off, where 0.25 was allowed and predicting no change gives 0.44. That supports a large change's direction, and not its size. The other quantities are unchecked. No measured shift was compared for Ge. Measured with Ti alone, in other stacks: about +0.25 V for 1 nm of its oxide (Maeng et al., Applied Physics Letters 96, 082905, 2010).", "limits": "There is no silicon channel, gate metal or fixed charge, and the layer was put at the interface by hand. The potentials have no explicit long-range electrostatics. PET-MAD's energies favour large dipoles more than r²SCAN's do, so it probably exaggerates differences between layers. The slab's free faces can set its gap. The melt's height is fixed by an assumed volume for each oxide, which the added thickness mostly repeats.", "note": "This is one small glass. Its step scatters from glass to glass by 0.6 to 1.2 V, depending on the layer, so only the mean of many is a prediction. A state's shares are as the DFT code divides it among the atoms, and another division would give other shares.", "zero_of_the_shifts": "The blank only adds HfO₂ to HfO₂, which should shift nothing, yet its vacuum step lies 0.26 ± 0.05 V from that of the stack with no layer, for an unknown cause. So the zero of these shifts is unsure by about that much, and those from the blank were mostly more negative than the measured ones. This layer's mean shift is negative from the blank and positive from the stack with no layer, so the calculation doesn't show which way it moves a threshold.", "threshold_shift_of_all_cells_V": {"mean": -0.03, "standard_error": 0.064, "cells": 124, "mean_from_the_stack_with_no_layer": 0.237}, "r2SCAN": {"vacuum_step_hafnia_less_silica_eV": -1.306, "slab_gap_eV": 2.749, "highest_filled_state_shares": {"O": 0.98, "Si": 0.02, "Hf": 0.0, "Ge": 0.0, "Ti": 0.0}, "lowest_empty_state_shares": {"O": 0.24, "Si": 0.0, "Hf": 0.02, "Ge": 0.05, "Ti": 0.68}, "threshold_shift_V": -0.238, "largest_force_left_eV_per_angstrom": 0.084, "dopants": {"Ge": {"effective_coordination_number": 3.88, "oxygen_bond_angstrom": 1.801, "share_of_its_oxygens_on_Si": 0.39, "share_of_its_oxygens_on_Hf": 0.43}, "Ti": {"effective_coordination_number": 4.73, "oxygen_bond_angstrom": 1.877, "share_of_its_oxygens_on_Si": 0.11, "share_of_its_oxygens_on_Hf": 0.56}}, "Si_O_Si_bridges": 41, "oxygens_on_one_Si": 14, "O_O_bonds": 1}, "structure_from_the_learned_potentials": {"cell_angstrom": [10.5, 10.5, 29.0], "elements": "O Si Si Si O O O Si O O O O O O O Si O O Si Si O O Si O O Si O O Si O Si O Si O Si O O O Si O O O O O Si Si O O O Si O O O O Si O O Si O O O O O Si O Si O Si Si Si O O O O O Hf O Hf O O Hf Hf Hf Hf Hf O O O Hf O O O O Hf O Hf O O O O O O O O O O O O O Hf O Hf Hf O Hf Hf O O O O Hf Hf O O O Hf O O Hf O Hf Hf Hf O O O Hf O O O O Hf O O Ge O O O O O O Ge O Ge Ti Ti O O O O O O O O O Ge Ge Ge", "tags": "111010100110101011000100100011101000011111101111011010101000010100111010111121111111212121222221221212221222122122211111211122211122221122122121111111111111111111111111", "positions_angstrom": [[0.143, 7.07, 14.705], [6.614, 9.452, 10.437], [4.48, 7.707, 10.94], [6.634, 8.382, 7.439], [6.565, 1.97, 12.22], [3.826, 2.789, 8.754], [8.032, 9.749, 11.106], [9.465, 2.589, 8.207], [0.504, 2.255, 7.743], [8.796, 6.523, 12.918], [10.086, 8.166, 10.807], [0.215, 10.23, 7.7], [2.989, 6.919, 7.35], [9.564, 5.928, 6.019], [5.608, 0.176, 10.704], [0.152, 10.073, 6.065], [2.477, 4.049, 10.558], [8.23, 3.922, 12.713], [8.408, 1.641, 5.77], [4.251, 2.934, 7.214], [5.741, 6.997, 7.441], [4.898, 0.566, 16.18], [5.97, 5.375, 7.362], [7.142, 5.053, 6.298], [6.955, 5.646, 11.304], [5.689, 0.572, 6.032], [8.088, 7.968, 6.896], [10.138, 7.206, 8.33], [0.042, 1.597, 10.78], [3.905, 8.537, 9.648], [5.835, 5.135, 10.274], [8.391, 1.663, 7.405], [3.762, 3.082, 10.345], [6.766, 9.087, 8.881], [2.854, 0.858, 6.078], [1.548, 0.157, 5.406], [4.211, 0.313, 5.362], [1.322, 1.096, 9.904], [0.176, 7.015, 9.83], [6.856, 2.831, 14.673], [5.131, 3.812, 10.803], [9.466, 8.98, 13.257], [4.627, 6.225, 10.298], [4.683, 4.481, 6.915], [9.285, 7.59, 14.048], [4.086, 0.388, 14.806], [6.698, 5.574, 14.078], [9.386, 2.161, 9.783], [3.076, 2.492, 6.153], [7.604, 2.531, 13.309], [1.773, 7.254, 9.784], [6.43, 4.784, 8.798], [10.488, 5.495, 10.427], [9.149, 4.119, 7.81], [7.659, 5.41, 12.726], [2.651, 0.53, 7.688], [2.45, 4.25, 15.253], [9.586, 7.378, 6.796], [9.504, 0.503, 5.371], [8.792, 3.213, 5.371], [6.974, 1.133, 5.181], [2.468, 8.438, 7.267], [6.045, 9.573, 6.526], [5.21, 1.124, 11.957], [5.433, 1.809, 7.069], [8.686, 4.574, 6.316], [1.269, 5.201, 12.942], [9.471, 9.374, 11.69], [2.822, 7.799, 8.709], [1.196, 0.878, 8.322], [8.893, 1.606, 13.595], [10.424, 8.464, 5.899], [10.108, 0.098, 18.139], [6.777, 0.376, 18.201], [3.239, 7.824, 18.25], [6.848, 3.9, 16.275], [10.118, 1.215, 22.004], [3.075, 3.877, 19.657], [5.005, 7.87, 20.145], [5.5, 8.188, 14.32], [4.87, 1.167, 18.136], [10.023, 3.852, 17.035], [10.105, 9.119, 19.684], [6.71, 9.334, 19.679], [6.618, 4.994, 23.392], [1.566, 5.137, 19.533], [4.87, 8.946, 23.756], [9.958, 7.452, 18.241], [4.87, 7.578, 22.286], [5.697, 6.234, 16.412], [3.114, 3.744, 21.806], [6.618, 6.462, 21.998], [10.122, 3.743, 21.809], [10.118, 4.992, 23.395], [3.116, 1.214, 22.001], [8.528, 1.383, 18.539], [4.865, 3.697, 23.757], [1.371, 8.943, 23.758], [6.985, 5.647, 19.098], [10.117, 6.462, 22.002], [2.979, 0.205, 18.159], [1.37, 3.696, 23.769], [1.367, 0.885, 23.819], [8.368, 0.889, 23.818], [1.294, 10.289, 19.985], [8.364, 6.141, 23.816], [6.625, 3.741, 21.809], [4.869, 0.887, 23.811], [4.802, 2.516, 20.066], [4.869, 2.328, 22.285], [6.626, 8.991, 21.803], [1.268, 1.3, 18.572], [1.367, 7.577, 22.283], [1.367, 6.139, 23.816], [8.369, 7.58, 22.284], [1.513, 6.608, 18.336], [0.991, 2.285, 16.586], [6.846, 7.938, 18.08], [6.09, 3.025, 17.911], [8.127, 7.739, 15.214], [10.118, 10.24, 23.389], [3.083, 9.286, 19.68], [3.228, 2.692, 17.774], [3.444, 5.46, 17.662], [3.12, 6.463, 22.002], [6.62, 10.243, 23.388], [10.12, 8.992, 21.802], [7.966, 2.56, 20.063], [6.412, 3.817, 19.779], [1.794, 2.4, 20.136], [1.367, 2.33, 22.292], [8.37, 2.332, 22.29], [3.117, 10.239, 23.388], [8.373, 3.697, 23.767], [8.405, 2.63, 16.791], [3.12, 6.664, 14.806], [3.117, 4.992, 23.393], [6.622, 1.214, 21.998], [4.888, 10.31, 19.711], [4.87, 6.139, 23.819], [8.372, 8.946, 23.759], [5.06, 6.649, 18.593], [3.117, 8.991, 21.801], [10.173, 2.726, 18.656], [1.032, 4.476, 11.406], [3.028, 1.63, 14.779], [8.453, 10.325, 20.016], [1.346, 7.825, 20.048], [8.358, 7.753, 20.098], [8.441, 5.311, 17.124], [3.548, 7.832, 12.258], [3.77, 8.053, 13.984], [3.843, 1.842, 11.399], [0.048, 2.103, 14.029], [3.908, 5.326, 15.924], [0.918, 5.392, 14.736], [5.966, 8.219, 11.269], [4.875, 0.407, 13.372], [0.366, 2.847, 11.788], [10.271, 0.279, 11.646], [3.166, 9.516, 14.687], [0.783, 5.469, 16.783], [4.834, 3.853, 15.786], [4.711, 5.126, 19.858], [10.203, 3.997, 14.878], [2.625, 2.699, 16.071], [8.254, 6.768, 18.422], [6.543, 7.053, 15.07]]}, "structure_after_r2SCAN": {"cell_angstrom": [10.5, 10.5, 29.0], "elements": "O Si Si Si O O O Si O O O O O O O Si O O Si Si O O Si O O Si O O Si O Si O Si O Si O O O Si O O O O O Si Si O O O Si O O O O Si O O Si O O O O O Si O Si O Si Si Si O O O O O Hf O Hf O O Hf Hf Hf Hf Hf O O O Hf O O O O Hf O Hf O O O O O O O O O O O O O Hf O Hf Hf O Hf Hf O O O O Hf Hf O O O Hf O O Hf O Hf Hf Hf O O O Hf O O O O Hf O O Ge O O O O O O Ge O Ge Ti Ti O O O O O O O O O Ge Ge Ge", "tags": "111010100110101011000100100011101000011111101111011010101000010100111010111121111111212121222221221212221222122122211111211122211122221122122121111111111111111111111111", "positions_angstrom": [[0.132, 6.909, 14.752], [6.617, 9.426, 10.45], [4.497, 7.679, 10.936], [6.634, 8.382, 7.439], [6.37, 1.963, 12.384], [3.826, 2.789, 8.754], [8.034, 9.703, 11.123], [9.465, 2.589, 8.207], [0.504, 2.255, 7.743], [8.893, 6.362, 12.879], [10.076, 8.117, 10.82], [0.215, 10.23, 7.7], [2.965, 6.903, 7.35], [9.564, 5.928, 6.019], [5.612, 0.144, 10.756], [0.152, 10.073, 6.065], [2.487, 4.028, 10.58], [8.14, 3.876, 12.547], [8.408, 1.641, 5.77], [4.251, 2.934, 7.214], [5.741, 6.997, 7.441], [4.714, 0.353, 16.202], [5.97, 5.375, 7.362], [7.142, 5.053, 6.298], [7.13, 5.681, 11.034], [5.689, 0.572, 6.032], [8.088, 7.968, 6.896], [10.138, 7.206, 8.33], [0.022, 1.539, 10.791], [3.943, 8.51, 9.635], [5.849, 5.122, 10.253], [8.391, 1.663, 7.405], [3.777, 3.072, 10.353], [6.766, 9.087, 8.881], [2.854, 0.858, 6.078], [1.548, 0.157, 5.406], [4.211, 0.313, 5.362], [1.296, 1.035, 9.909], [0.185, 6.991, 9.828], [6.854, 3.175, 14.664], [5.155, 3.8, 10.814], [9.444, 8.851, 13.282], [4.629, 6.191, 10.318], [4.683, 4.481, 6.915], [9.296, 7.425, 14.043], [3.91, 0.229, 14.811], [6.434, 5.732, 13.543], [9.387, 2.129, 9.776], [3.076, 2.492, 6.153], [7.499, 2.599, 13.321], [1.77, 7.304, 9.768], [6.43, 4.784, 8.798], [10.541, 5.462, 10.402], [9.149, 4.119, 7.81], [7.662, 5.404, 12.516], [2.651, 0.53, 7.688], [2.345, 4.075, 15.221], [9.586, 7.378, 6.796], [9.504, 0.503, 5.371], [8.792, 3.213, 5.371], [6.974, 1.133, 5.181], [2.562, 8.458, 7.239], [6.045, 9.573, 6.526], [5.107, 1.05, 12.005], [5.433, 1.809, 7.069], [8.686, 4.574, 6.316], [1.2, 5.094, 12.975], [9.459, 9.307, 11.725], [2.839, 7.809, 8.697], [1.196, 0.878, 8.322], [8.695, 1.564, 13.616], [10.424, 8.464, 5.899], [9.868, -0.272, 18.16], [6.567, -0.107, 18.229], [3.028, 7.529, 18.332], [6.695, 3.632, 16.51], [9.893, 0.75, 22.061], [2.85, 3.386, 19.779], [4.804, 7.408, 20.198], [5.44, 8.153, 14.533], [4.688, 0.759, 18.205], [9.934, 3.472, 17.042], [9.887, 8.718, 19.728], [6.497, 8.902, 19.732], [6.393, 4.529, 23.449], [1.453, 4.699, 19.351], [4.644, 8.481, 23.814], [9.752, 7.098, 18.282], [4.644, 7.113, 22.344], [5.766, 5.742, 16.17], [2.888, 3.279, 21.864], [6.392, 5.997, 22.055], [9.896, 3.279, 21.867], [9.892, 4.528, 23.452], [2.891, 0.75, 22.058], [8.27, 1.01, 18.545], [4.64, 3.232, 23.814], [1.145, 8.478, 23.815], [6.734, 5.171, 19.012], [9.892, 5.998, 22.059], [2.784, -0.128, 18.228], [1.145, 3.231, 23.826], [1.142, 0.421, 23.876], [8.142, 0.424, 23.875], [1.052, 9.875, 19.997], [8.139, 5.676, 23.873], [6.4, 3.277, 21.866], [4.644, 0.422, 23.868], [4.608, 2.084, 20.166], [4.643, 1.863, 22.343], [6.4, 8.526, 21.86], [1.021, 0.913, 18.562], [1.142, 7.113, 22.341], [1.142, 5.674, 23.873], [8.143, 7.115, 22.341], [1.336, 6.286, 18.315], [1.043, 2.143, 16.694], [6.615, 7.501, 18.102], [6.022, 2.496, 18.037], [8.081, 7.444, 15.158], [9.893, 9.775, 23.447], [2.855, 8.928, 19.762], [3.191, 2.405, 17.928], [3.317, 5.386, 17.404], [2.894, 5.999, 22.059], [6.395, 9.778, 23.445], [9.895, 8.527, 21.86], [7.762, 2.129, 20.125], [6.186, 3.396, 19.858], [1.519, 1.946, 20.188], [1.142, 1.866, 22.35], [8.145, 1.867, 22.348], [2.892, 9.774, 23.445], [8.148, 3.233, 23.825], [8.261, 2.307, 16.777], [3.234, 6.475, 14.673], [2.892, 4.527, 23.45], [6.396, 0.749, 22.056], [4.687, 9.886, 19.787], [4.644, 5.675, 23.876], [8.146, 8.481, 23.817], [4.847, 6.28, 18.6], [2.892, 8.526, 21.858], [9.95, 2.319, 18.653], [1.023, 4.411, 11.421], [2.866, 1.468, 14.829], [8.234, 9.894, 20.051], [1.124, 7.386, 20.104], [8.121, 7.282, 20.133], [8.339, 4.953, 17.198], [3.563, 7.819, 12.241], [3.773, 7.961, 13.972], [3.801, 1.811, 11.379], [-0.1, 1.871, 14.051], [3.865, 5.098, 15.749], [0.764, 5.144, 14.772], [5.983, 8.181, 11.274], [4.704, 0.267, 13.37], [0.361, 2.781, 11.792], [10.238, 0.232, 11.681], [3.016, 9.349, 14.671], [0.589, 5.18, 16.754], [4.578, 3.401, 15.968], [4.454, 4.684, 19.744], [10.095, 3.711, 14.863], [2.75, 2.58, 16.167], [8.053, 6.36, 18.45], [6.478, 6.826, 14.916]]}, "run_times": ["melt and quench of 2 cells with the learned potential PET-MAD, 64 runs (168 atoms): 2,478 to 6,967 s each on 4 vCPUs (AMD EPYC, Intel Xeon).", "r²SCAN relaxation, 127 runs (168 atoms): 91 to 1,007 s each on 16 vCPUs (AMD EPYC, Intel Xeon).", "HSE06 single point, 4 runs (168 atoms): 656 to 1,028 s each on 16 vCPUs (AMD EPYC, Intel Xeon)."]}